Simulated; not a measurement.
{"formula": "YRh4Ga3", "space_group": "R-3m", "property": "electric field gradients and quadrupole couplings", "method": {"name": "r²SCAN", "program": "dft", "known_error": "In our tests on 74 crystals, 83 quadrupole couplings of various elements lay typically 10% from the measured ones, and within 25% four times in five, though small ones can be far off."}, "notes": ["The gradients are for atoms at rest. Vzz is the tensor's principal value of largest size. A coupling is the size of eQVzz/h, for the isotope's tabulated quadrupole moment Q (Stone, IAEA, INDC(NDS)-0833, 2021). A site's number counts its element's sites in the structure's order."], "caution": "Some of these results are doubtful; see the notes after them.", "values": {"sites": {"Y": {"Vzz_1e21_V_per_m2": -2.78, "asymmetry": 0.0}, "Rh1": {"Vzz_1e21_V_per_m2": 2.72, "asymmetry": 0.0}, "Rh2": {"Vzz_1e21_V_per_m2": 2.04, "asymmetry": 0.0}, "Ga1": {"Vzz_1e21_V_per_m2": -4.23, "asymmetry": 0.0, "Vzz_axis": "along c (towards a neighbouring Rh)", "isotope": "69Ga", "quadrupole_coupling_size_MHz": 17.5, "highest_NQR_line_MHz": 8.75}, "Ga2": {"Vzz_1e21_V_per_m2": 3.36, "asymmetry": 0.0, "Vzz_axis": "along c (towards a neighbouring Rh)", "isotope": "69Ga", "quadrupole_coupling_size_MHz": 13.9, "highest_NQR_line_MHz": 6.94}}}, "structure": {"cell": {"a": 4.352, "c": 22.068}, "sites": [["Y", "3a", 0, 0, 0], ["Rh", "6c", 0, 0, 0.1303], ["Rh", "6c", 0, 0, 0.3886], ["Ga", "3b", 0, 0, 0.5], ["Ga", "6c", 0, 0, 0.2479]], "relaxed_in": "r²SCAN", "starting_structure": "a calculated one from the Alexandria database"}, "ground_state": {"method": "r²SCAN", "program": "dft", "energy_above_hull_meV_per_atom": 23, "magnetic_order": "none"}, "notes_on_the_results": {"notes": ["By Löwdin's projections, Ga1's p orbital along the axis of Vzz holds 0.74 electrons, and the two across it 0.73 each on average; Ga2's p orbital along the axis of Vzz holds 0.72 electrons, and the two across it 0.75 each on average. These counts move charge from anions to cations, so they compare only between sites with like neighbours, and to about 0.03 electron. In our tests an imbalance of under 0.2 electron followed the gradient poorly.", "At Y, Rh1 and Rh2, a coarser mesh of k-points may change the gradient by up to a quarter, or by 0.04 × 10²¹ V/m² where it is small."]}, "run_times": {"this_property": ["r²SCAN single point with electric field gradients, 2 runs (8 atoms): 9 s (1,728 k-points) and 21 s (4,000 k-points) on 16 vCPUs (AMD EPYC).", "r²SCAN single point (8 atoms, 864 k-points): 17 s on 4 vCPUs (AMD EPYC).", "Together these used 9.1 vCPU-minutes."]}}